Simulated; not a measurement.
{"formula": "Sr3Ga2Sn3", "space_group": "Cmcm", "property": "electric field gradients and quadrupole couplings", "method": {"name": "r²SCAN", "program": "dft", "known_error": "In our tests on 74 crystals, 83 quadrupole couplings of various elements lay typically 10% from the measured ones, and within 25% four times in five, though small ones can be far off."}, "notes": ["The gradients are for atoms at rest. Vzz is the tensor's principal value of largest size. A coupling is the size of eQVzz/h, for the isotope's tabulated quadrupole moment Q (Stone, IAEA, INDC(NDS)-0833, 2021). A site's number counts its element's sites in the structure's order.", "Spin–orbit coupling is left out, which can move the gradients at and beside Sn. In our tests it moved some heavy elements' by next to nothing, and Bi's in Bi₂Se₃ by over half."], "caution": "Some of these results are doubtful; see the notes after them.", "values": {"sites": {"Sr1": {"Vzz_1e21_V_per_m2": 3.22, "asymmetry": 0.56, "isotope": "87Sr", "quadrupole_coupling_size_MHz": 23.7, "highest_NQR_line_MHz": 3.86}, "Sr2": {"Vzz_1e21_V_per_m2": 2.93, "asymmetry": 0.94, "isotope": "87Sr", "quadrupole_coupling_size_MHz": 21.6, "highest_NQR_line_MHz": 3.32}, "Ga": {"Vzz_1e21_V_per_m2": 1.68, "asymmetry": 0.81, "Vzz_axis": "at 89° to its shortest bond (to Sn)", "isotope": "69Ga", "quadrupole_coupling_size_MHz": 6.95, "highest_NQR_line_MHz": 3.83}, "Sn1": {"Vzz_1e21_V_per_m2": -23.5, "asymmetry": 0.11}, "Sn2": {"Vzz_1e21_V_per_m2": 4.44, "asymmetry": 0.7}}}, "structure": {"cell": {"a": 4.755, "b": 12.261, "c": 16.064}, "sites": [["Sr", "4c", 0, 0.1607, 0.25], ["Sr", "8f", 0, 0.4323, 0.1078], ["Ga", "8f", 0, 0.2605, 0.6017], ["Sn", "4c", 0, 0.8682, 0.25], ["Sn", "8f", 0, 0.1367, 0.0467]], "relaxed_in": "r²SCAN", "starting_structure": "a calculated one from the Alexandria database"}, "ground_state": {"method": "r²SCAN", "program": "dft", "energy_above_hull_meV_per_atom": 83, "magnetic_order": "none"}, "notes_on_the_results": {"notes": ["By Löwdin's projections, Ga's p orbital along the axis of Vzz holds 0.71 electrons, and the two across it 0.73 each on average. These counts move charge from anions to cations, so they compare only between sites with like neighbours, and to about 0.03 electron. In our tests an imbalance of under 0.2 electron followed the gradient poorly.", "At Sr1, Sr2, Sn1 and Sn2, a coarser mesh of k-points may change the gradient by up to a quarter, or by 0.04 × 10²¹ V/m² where it is small.", "Where the asymmetry is near 1, Vzz's sign and axis say little."]}, "run_times": {"this_property": ["r²SCAN single point with electric field gradients, 2 runs (16 atoms): 28 s (192 k-points) and 42 s (480 k-points) on 16 vCPUs (Intel Xeon).", "r²SCAN single point (16 atoms, 192 k-points): 33 s on 16 vCPUs (Intel Xeon).", "Together these used 27 vCPU-minutes."]}}